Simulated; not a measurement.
{"material": "amorphous Si₂₁Sb₁₇Te₆₂", "family": "selector and phase-change alloys", "design": {"base": "Te", "second": "Si", "second_percent": 21, "third": "Sb", "third_percent": 17, "fourth": null, "fourth_percent": 0}, "nominal_atomic_percent": {"Sb": 17.0, "Si": 21.0, "Te": 62.0}, "method": "One cell of this glass, which learned potentials quenched from the melt and DFT then relaxed. One cell's values scatter about the glass's. The melts were cooled under a load, which was chosen to bring six trial glasses near their measured densities. So fast a quench leaves more disorder than a real glass has, and the composition may really crystallise or unmix. VASP then calculated the cells in r²SCAN+rVV10 at one k-point, without spin. A cell counts as relaxed if no force is over 0.15 eV/Å. A learned potential proposes how the ions follow a strain or a field, and directions in which it slides are pinned. That can leave one cell's modulus a fifth too high. The moduli are Voigt's averages, an upper bound. Neighbours are counted within 0.4 Å of the sum of their covalent radii but not across four-membered rings, and their means are over the atoms. The mean bond length averages each kind of bond's median. The formation energy is from the elements' crystals and molecules, whose runs had their own cutoff and k-meshes, with no correction. The electrons' responses are plain r²SCAN's. The spectrum is of independent electrons on a finer mesh, with the empty bands raised by HSE06's shift. Tauc's line is fitted where α is 100,000 to 400,000 per cm. The index is at 1550 nm, from that spectrum alone. The index leaves out the defects' absorption, below the Tauc gap or under 0.25 eV in r²SCAN. A nearly gapless cell's index can be a fifth from the others'.", "check_against_measurements": {"summary": "Against measurements on chalcogenide films and glasses, this method's mean error, and its root-mean-square error in a change, were: density 3% low and 4% (32 cases, and 1 with no value); Young's modulus 14% low and 20% (32 cases); index 7% high and 11% (18 cases); dielectric constant κ 4% high and 24% (8 cases, and 2 with no value); Tauc gap 22% low and 29% (27 cases). Over amorphous materials of all sorts, they were 1% high and 2% for 50 bond lengths, and 1% high and 13% for 53 coordination numbers. Between like materials the Tauc gap did no better than predicting no change. There were too few cases to judge dielectric constant κ. No formation energy or thermal conductivity was compared.", "properties": {"density": {"bar": "met", "least_change_taken_as_resolved": "10%"}, "Young's modulus": {"bar": "missed, with an error in a change of 20%, against a bar of 13% and 44% for predicting no change", "least_change_taken_as_resolved": "22%"}, "refractive index": {"bar": "missed, with an error in a change of 11%, against a bar of 3.5% and 22% for predicting no change", "least_change_taken_as_resolved": "13%"}, "mean bond length": {"bar": "missed, with an error in a change of 2.7% among films, against a bar of 2% and 22% for predicting no change", "least_change_taken_as_resolved": "4%"}, "mean coordination number": {"bar": "missed, with an error in a change of 13% (15% among films), against a bar of 10% and 69% for predicting no change", "least_change_taken_as_resolved": "17%"}}, "failed": {"Tauc gap, between like materials": "an error in a change of 29%, against a bar of 9% and 24% for predicting no change"}}, "atoms_in_the_cell": {"Sb": 16, "Si": 21, "Te": 61}, "density_g_per_cm3": 4.882, "youngs_modulus_gpa": 15.343, "mean_coordination": 2.612, "mean_bond_length_angstrom": 2.653, "formation_energy_ev_per_atom": 0.006, "bulk_modulus_gpa": 13.516, "shear_modulus_gpa": 5.852, "failures": [], "structure_from_the_learned_potential": {"cubic_cell_side_angstrom": 15.068, "positions_angstrom": {"Sb": [[14.662, 5.146, 1.865], [10.412, 10.384, 9.215], [6.332, 8.853, 3.603], [9.738, 11.525, 1.997], [13.343, 13.982, 10.852], [2.201, 2.099, 13.318], [0.925, 2.055, 4.153], [12.077, 2.424, 12.676], [9.214, 7.327, 0.226], [5.298, 14.856, 11.529], [4.098, 11.682, 14.38], [11.903, 0.386, 5.762], [12.1, 9.76, 5.38], [2.21, 2.732, 10.469], [1.917, 10.837, 7.989], [8.411, 13.509, 8.552]], "Si": [[2.473, 7.274, 7.887], [9.41, 6.386, 8.274], [14.584, 7.876, 6.908], [9.948, 3.679, 4.734], [12.437, 1.529, 2.236], [6.8, 5.813, 12.445], [1.482, 4.616, 13.491], [6.492, 12.525, 3.031], [2.467, 13.782, 5.658], [3.885, 15.017, 2.483], [7.045, 5.219, 5.54], [13.452, 10.016, 1.864], [0.852, 0.493, 7.784], [0.838, 9.017, 14.067], [9.12, 6.87, 10.523], [4.923, 4.444, 12.043], [5.122, 6.535, 5.501], [14.391, 5.363, 12.943], [8.493, 2.226, 3.715], [0.039, 11.214, 13.739], [9.503, 14.438, 10.774]], "Te": [[7.888, 9.844, 0.643], [3.21, 2.347, 2.483], [7.616, 13.28, 0.919], [11.133, 1.211, 10.146], [5.051, 2.905, 10.074], [0.301, 6.208, 8.594], [7.92, 0.173, 12.571], [9.16, 6.055, 4.435], [14.194, 2.143, 7.357], [8.578, 2.699, 1.231], [4.049, 12.142, 6.694], [14.731, 7.783, 12.17], [4.674, 12.071, 11.638], [4.754, 14.697, 0.203], [2.944, 1.136, 6.389], [11.649, 13.115, 7.3], [14.23, 11.105, 4.005], [12.239, 3.562, 3.743], [11.453, 4.904, 8.094], [12.92, 11.54, 14.988], [0.17, 13.382, 6.662], [13.816, 0.255, 13.327], [2.846, 5.881, 11.725], [8.312, 11.424, 4.454], [10.023, 2.761, 7.101], [3.52, 8.917, 9.452], [10.636, 1.004, 0.505], [4.286, 6.849, 3.188], [12.97, 14.386, 3.272], [3.311, 8.949, 13.774], [7.285, 5.1, 8.037], [2.127, 5.47, 0.658], [4.563, 10.897, 2.832], [1.598, 12.943, 14.668], [9.51, 8.61, 7.114], [5.684, 14.58, 4.259], [9.106, 0.057, 4.761], [1.753, 8.735, 5.864], [11.003, 12.605, 11.71], [13.86, 3.873, 10.965], [14.795, 11.458, 11.266], [13.542, 9.895, 7.919], [13.177, 7.147, 4.99], [5.679, 8.802, 6.376], [11.352, 8.751, 2.405], [3.7, 5.235, 7.132], [0.337, 8.469, 1.429], [6.836, 7.864, 10.952], [5.893, 14.72, 8.819], [6.249, 3.081, 4.465], [1.942, 13.556, 3.186], [6.556, 6.306, 14.879], [1.681, 14.999, 10.08], [14.7, 2.248, 1.325], [0.988, 4.846, 4.485], [7.8, 11.159, 10.022], [9.007, 4.704, 11.819], [9.641, 9.382, 13.435], [4.772, 2.995, 14.072], [11.15, 8.27, 11.074], [12.572, 5.15, 14.59]]}}, "structure_relaxed_by_dft": {"cubic_cell_side_angstrom": 15.198, "positions_angstrom": {"Sb": [[14.786, 5.211, 1.965], [10.528, 10.586, 9.376], [6.418, 8.859, 3.649], [9.798, 11.192, 1.865], [13.375, 14.174, 10.901], [2.094, 2.169, 13.352], [0.989, 1.963, 4.027], [12.203, 2.474, 12.779], [9.248, 7.2, 15.112], [5.297, 14.978, 11.568], [4.227, 11.673, 14.264], [12.051, 0.421, 5.813], [12.224, 10.034, 5.524], [2.15, 2.725, 10.485], [1.978, 10.874, 8.016], [8.489, 13.666, 8.683]], "Si": [[2.461, 7.268, 7.882], [9.461, 6.503, 8.395], [14.661, 7.989, 6.922], [10.016, 3.706, 4.809], [12.539, 1.616, 2.284], [6.742, 5.86, 12.508], [1.459, 4.708, 13.604], [6.594, 12.585, 3.189], [2.522, 13.819, 5.738], [4.077, 15.019, 2.705], [7.088, 5.222, 5.669], [13.676, 10.219, 1.844], [0.848, 0.485, 7.828], [0.825, 9.16, 14.114], [9.158, 7.042, 10.636], [4.907, 4.435, 12.075], [5.168, 6.538, 5.55], [14.521, 5.488, 13.057], [8.577, 2.22, 3.817], [0.12, 11.395, 13.805], [9.546, 14.633, 10.927]], "Te": [[7.796, 9.6, 0.664], [3.33, 2.167, 2.376], [7.637, 13.587, 1.1], [11.177, 1.277, 10.272], [5.026, 2.872, 10.12], [0.237, 6.266, 8.563], [7.895, 0.221, 12.675], [9.168, 6.069, 4.515], [14.331, 2.158, 7.503], [8.591, 2.726, 1.328], [4.124, 12.193, 6.81], [14.826, 7.907, 12.247], [4.654, 12.157, 11.513], [5.19, 14.749, 0.436], [2.955, 1.06, 6.416], [11.8, 13.273, 7.345], [14.419, 11.208, 4.041], [12.339, 3.621, 3.847], [11.458, 4.965, 8.178], [13.17, 11.771, 15.115], [0.213, 13.455, 6.737], [13.933, 0.282, 13.386], [2.853, 5.923, 11.81], [8.493, 11.414, 4.42], [10.06, 2.804, 7.184], [3.549, 8.9, 9.442], [10.694, 1.093, 0.595], [4.315, 6.903, 3.233], [13.156, 14.615, 3.287], [3.318, 9.005, 13.854], [7.304, 5.265, 8.184], [2.136, 5.42, 0.704], [4.704, 10.942, 2.821], [1.789, 13.014, 14.761], [9.617, 8.757, 7.289], [5.82, 14.617, 4.507], [9.273, 0.036, 4.788], [1.723, 8.753, 5.891], [11.057, 12.812, 11.898], [13.971, 3.975, 11.074], [14.917, 11.688, 11.353], [13.661, 10.02, 8.007], [13.114, 7.325, 5.094], [5.742, 8.811, 6.42], [11.477, 8.959, 2.322], [3.714, 5.23, 7.159], [0.326, 8.582, 1.352], [6.835, 7.965, 11.102], [5.997, 14.895, 8.853], [6.338, 3.025, 4.687], [2.081, 13.567, 3.24], [6.498, 6.339, 14.955], [1.713, 15.129, 10.127], [14.779, 2.374, 1.295], [1.068, 4.72, 4.476], [7.906, 11.309, 10.169], [9.111, 4.979, 12.113], [9.605, 9.469, 13.509], [4.699, 3.0, 14.118], [11.216, 8.443, 11.226], [12.703, 5.238, 14.714]]}}, "run_times": ["melt and quench on a learned NEP in LAMMPS, and an anneal on PET-MAD-S 1.6, 6 runs (98 to 105 atoms): 900 to 1,447 s each on 4 vCPUs (AMD EPYC).", "r²SCAN+rVV10 relaxation in VASP, 6 runs (98 to 105 atoms): 490 to 1,465 s each on 16 vCPUs (AMD EPYC, Intel Xeon).", "r²SCAN response to a field in VASP, 4 runs (98 to 105 atoms): 916 to 3,485 s each on 16 vCPUs (AMD EPYC, Intel Xeon).", "r²SCAN+rVV10 force constants in VASP, 4 runs (98 to 105 atoms): 399 to 815 s each on 16 vCPUs (AMD EPYC).", "r²SCAN+rVV10 elastic constants in VASP, 6 runs (98 to 105 atoms): 664 to 1,486 s each on 16 vCPUs (AMD EPYC, Intel Xeon).", "HSE06 levels in VASP, 4 runs (98 to 105 atoms): 164 to 279 s each on 16 vCPUs (AMD EPYC, Intel Xeon).", "r²SCAN optical spectrum in VASP, 4 runs (98 to 105 atoms): 438 to 724 s each on 16 vCPUs (AMD EPYC, Intel Xeon)."]}